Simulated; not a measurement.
{"film": "amorphous In–Zn oxide (In:Zn = 2:1)", "defect": "none", "method": "Plane-wave PAW DFT in VASP 6.6.1, with the potentials In_d, Ga_d_GW, Zn, O and H, at 450 eV, in a periodic amorphous cell of about 72 metal atoms, made self-consistent at the one k-point (¼, ¼, ¼). Each run begins with a rough one in PBEsol, which in a charged cell gives a BRMIX warning, as it starts from neutral atoms. Every run is a single point at a structure that r²SCAN relaxed in our DFT code, in a cell that a learned potential had quenched. The O K edge is the absorption of X-rays by one O's 1s electron, in the dipole approximation, as the mean of three polarisations. The cell is made self-consistent, without spin, with a whole 1s electron or half of one taken from that O and from the cell, in the meta-GGA r²SCAN or LAK. With that density held, the empty levels are found at four special k-points. A line's energy is its level, plus the cost in total energy of the whole hole in the same functional, plus one constant for each method, which puts crystalline ZnO's highest peak at 537.6 eV, the median of seven published spectra, which span 1.1 eV. Lines are Gaussians, 1 eV wide at half height, and there are no vibrations or excitations of a second electron. Everything is for 528 to 548 eV. The edge is where the cross-section first reaches 0.25 Mb, the mean energy is weighted by it, and a peak is a maximum that stands out by 3% of the highest. An initial-state shift is the depth of r²SCAN's 1s level with no hole, less the mean in the perfect cell. The O were drawn at random. In, Ga and Zn count as bonded to O within 2.65, 2.35 and 2.5 Å, and to H within 2.45, 2.2 and 2.25, and H to O within 1.3.", "film's_making": "The film is modelled by 8 cubic, periodic and stoichiometric cells of 168 atoms, with no surface and no hydrogen of their own. A learned potential cooled each from a melt, at 30 K/ps from 1,900 to 700 K, at no pressure. Most compositions were cooled more slowly, but those like this one then tend to crystallise. r²SCAN relaxed the cells to zero pressure, though a cube keeps a shear stress of about 1 GPa, and aged them: it put a vacancy (neutral, and +2) or a proton at each O, or a hydride beside each metal atom, relaxed, undid that and relaxed again, and kept any form that was over 0.04 eV lower with no O–O or metal–metal bond. A wider search can still find lower ones. A sputtered or ALD film isn't made so, and its structure may differ.", "known_errors": "At three sites in r²SCAN with a whole hole, a 3×3×3 mesh in place of the four k-points changed the cross-section by 1% on average, and moved the edge and peaks by at most 0.1 eV, though a faint peak can come or go. No larger cell was tried, and no second code has repeated a spectrum.", "lab_check": "Six measured peaks of crystalline β-Ga₂O₃, In₂O₃ and Mg(OH)₂ were compared with our nearest ones. On the scale that we had fixed beforehand, from the highest peaks of ZnO and MgO, r²SCAN's with a whole hole were 1.0 eV off on average, or 30% of the peaks' spacing, which misses our bar of 15%. That matched different peaks of MgO, so after seeing the spectra we set the scale here on ZnO alone. On it the miss is 0.5 eV (15%) with a whole hole in either functional, which is no fresh test. Half a hole does as well on the oxides, but gives no separate first peak in the hydroxide. The heights weren't checked, and we found no measured spectrum of a film like these or of a defect.", "series": "O K edges: perfect cells of amorphous In–Zn oxide (In:Zn = 2:1)", "cell": {"name": "cell 5", "atoms": "In48 Zn24 O96", "side_Å": 12.98, "film's_density_g/cm³": 6.48}, "atoms": [{"O": "atom 104", "neighbours_(and_how_many_O_each_metal_has)": "Zn at 2.08 Å (5 O), In at 2.11 Å (6 O), In at 2.11 Å (5 O), In at 2.50 Å (6 O)", "initial-state_shift_in_r²SCAN_eV": -0.06, "cross-section_in_Mb_at_every_0.5_eV_from_528_eV": {"r²SCAN, whole hole": "0.00 0.00 0.00 0.00 0.01 0.03 0.08 0.19 0.39 0.63 0.83 1.06 1.20 1.00 0.73 0.71 0.76 0.82 0.85 0.76 0.63 0.53 0.52 0.56 0.55 0.50 0.42 0.35 0.32 0.30 0.28 0.26 0.26 0.26 0.25 0.26 0.27 0.29 0.32 0.34 0.34"}, "peaks_in_eV_(and_Mb)": {"r²SCAN, whole hole": "533.9 (1.20), 536.9 (0.85), 539.6 (0.56)", "r²SCAN, half a hole": "533.9 (1.27), 536.8 (1.07), 539.2 (0.75)", "LAK, whole hole": "534.0 (1.19), 536.8 (0.82), 539.7 (0.55)"}, "edge_eV": {"r²SCAN, whole hole": 531.68, "r²SCAN, half a hole": 531.48, "LAK, whole hole": 531.67}, "mean_energy_eV": {"r²SCAN, whole hole": 537.91, "r²SCAN, half a hole": 538.06, "LAK, whole hole": 537.91}}, {"O": "atom 109", "neighbours_(and_how_many_O_each_metal_has)": "Zn at 1.97 Å (4 O), Zn at 2.02 Å (5 O), In at 2.13 Å (6 O), In at 2.17 Å (6 O)", "initial-state_shift_in_r²SCAN_eV": 0.1, "cross-section_in_Mb_at_every_0.5_eV_from_528_eV": {"r²SCAN, whole hole": "0.00 0.00 0.00 0.00 0.00 0.02 0.05 0.12 0.22 0.35 0.56 0.78 0.92 0.97 0.99 0.92 0.85 0.90 0.90 0.81 0.75 0.70 0.66 0.61 0.52 0.45 0.44 0.45 0.48 0.44 0.36 0.30 0.28 0.28 0.29 0.32 0.34 0.36 0.37 0.40 0.40"}, "peaks_in_eV_(and_Mb)": {"r²SCAN, whole hole": "534.9 (0.99), 536.7 (0.92), 542.0 (0.48)", "r²SCAN, half a hole": "536.5 (1.07), 541.7 (0.63)", "LAK, whole hole": "534.9 (0.98), 536.6 (0.88), 541.9 (0.47)"}, "edge_eV": {"r²SCAN, whole hole": 532.14, "r²SCAN, half a hole": 531.99, "LAK, whole hole": 532.12}, "mean_energy_eV": {"r²SCAN, whole hole": 538.54, "r²SCAN, half a hole": 538.75, "LAK, whole hole": 538.52}}, {"O": "atom 105", "neighbours_(and_how_many_O_each_metal_has)": "In at 2.12 Å (5 O), In at 2.13 Å (5 O), In at 2.18 Å (5 O)", "initial-state_shift_in_r²SCAN_eV": 0.21, "cross-section_in_Mb_at_every_0.5_eV_from_528_eV": {"r²SCAN, whole hole": "0.00 0.00 0.00 0.00 0.00 0.02 0.07 0.22 0.53 0.87 1.08 1.03 0.84 0.73 0.76 0.86 0.91 0.87 0.75 0.63 0.58 0.52 0.46 0.40 0.34 0.30 0.29 0.28 0.27 0.26 0.26 0.26 0.27 0.29 0.32 0.34 0.35 0.37 0.45 0.54 0.52"}, "peaks_in_eV_(and_Mb)": {"r²SCAN, whole hole": "533.1 (1.09), 536.0 (0.91)", "r²SCAN, half a hole": "533.2 (1.05), 536.2 (1.13)", "LAK, whole hole": "533.1 (1.05), 535.8 (0.89)"}, "edge_eV": {"r²SCAN, whole hole": 531.56, "r²SCAN, half a hole": 531.36, "LAK, whole hole": 531.55}, "mean_energy_eV": {"r²SCAN, whole hole": 538.06, "r²SCAN, half a hole": 538.07, "LAK, whole hole": 538.07}}, {"O": "atom 102", "neighbours_(and_how_many_O_each_metal_has)": "Zn at 1.97 Å (4 O), Zn at 1.98 Å (4 O), In at 2.06 Å (4 O), In at 2.35 Å (6 O)", "initial-state_shift_in_r²SCAN_eV": 0.16, "cross-section_in_Mb_at_every_0.5_eV_from_528_eV": {"r²SCAN, whole hole": "0.00 0.00 0.00 0.00 0.02 0.08 0.18 0.31 0.42 0.53 0.55 0.57 0.68 0.83 0.91 0.97 0.88 0.71 0.59 0.56 0.56 0.66 0.72 0.67 0.59 0.58 0.60 0.60 0.59 0.53 0.45 0.41 0.39 0.36 0.31 0.32 0.33 0.33 0.32 0.32 0.32"}, "peaks_in_eV_(and_Mb)": {"r²SCAN, whole hole": "535.5 (0.97), 539.0 (0.72), 541.3 (0.60)", "r²SCAN, half a hole": "535.7 (1.08), 539.0 (0.80), 541.6 (0.79)", "LAK, whole hole": "535.3 (0.96), 539.0 (0.70)"}, "edge_eV": {"r²SCAN, whole hole": 531.27, "r²SCAN, half a hole": 531.11, "LAK, whole hole": 531.16}, "mean_energy_eV": {"r²SCAN, whole hole": 538.58, "r²SCAN, half a hole": 538.77, "LAK, whole hole": 538.56}}, {"O": "atom 114", "neighbours_(and_how_many_O_each_metal_has)": "In at 2.15 Å (6 O), In at 2.16 Å (5 O), In at 2.22 Å (6 O), Zn at 2.39 Å (5 O)", "initial-state_shift_in_r²SCAN_eV": -0.34, "cross-section_in_Mb_at_every_0.5_eV_from_528_eV": {"r²SCAN, whole hole": "0.00 0.00 0.00 0.01 0.05 0.11 0.22 0.39 0.63 0.92 1.05 0.96 0.78 0.59 0.49 0.52 0.58 0.61 0.62 0.68 0.71 0.67 0.57 0.55 0.52 0.47 0.49 0.46 0.41 0.35 0.34 0.40 0.43 0.42 0.39 0.34 0.30 0.29 0.29 0.29 0.30"}, "peaks_in_eV_(and_Mb)": {"r²SCAN, whole hole": "533.0 (1.05), 537.9 (0.71), 544.1 (0.43)", "r²SCAN, half a hole": "533.2 (1.15), 538.0 (0.85), 543.7 (0.52)", "LAK, whole hole": "533.0 (1.01), 537.9 (0.67), 544.2 (0.44)"}, "edge_eV": {"r²SCAN, whole hole": 531.1, "r²SCAN, half a hole": 530.85, "LAK, whole hole": 531.05}, "mean_energy_eV": {"r²SCAN, whole hole": 538.09, "r²SCAN, half a hole": 538.14, "LAK, whole hole": 538.08}}, {"O": "atom 90", "neighbours_(and_how_many_O_each_metal_has)": "Zn at 2.18 Å (4 O), In at 2.21 Å (6 O), In at 2.23 Å (5 O), In at 2.28 Å (6 O)", "initial-state_shift_in_r²SCAN_eV": 0.01, "cross-section_in_Mb_at_every_0.5_eV_from_528_eV": {"r²SCAN, whole hole": "0.00 0.00 0.00 0.00 0.02 0.06 0.19 0.42 0.74 0.98 1.04 0.96 0.77 0.65 0.59 0.56 0.54 0.52 0.56 0.61 0.64 0.63 0.59 0.56 0.56 0.57 0.54 0.49 0.42 0.37 0.39 0.41 0.40 0.35 0.33 0.33 0.34 0.35 0.35 0.35 0.38"}, "peaks_in_eV_(and_Mb)": {"r²SCAN, whole hole": "533.0 (1.04), 538.1 (0.64), 543.6 (0.41)", "r²SCAN, half a hole": "533.1 (1.16), 538.0 (0.74)", "LAK, whole hole": "532.9 (1.00), 538.2 (0.60), 543.6 (0.42)"}, "edge_eV": {"r²SCAN, whole hole": 531.17, "r²SCAN, half a hole": 530.91, "LAK, whole hole": 531.12}, "mean_energy_eV": {"r²SCAN, whole hole": 538.19, "r²SCAN, half a hole": 538.21, "LAK, whole hole": 538.19}}, {"O": "atom 158", "neighbours_(and_how_many_O_each_metal_has)": "Zn at 1.96 Å (5 O), In at 2.07 Å (5 O), In at 2.25 Å (6 O), In at 2.30 Å (6 O)", "initial-state_shift_in_r²SCAN_eV": -0.17, "cross-section_in_Mb_at_every_0.5_eV_from_528_eV": {"r²SCAN, whole hole": "0.00 0.00 0.00 0.00 0.01 0.04 0.11 0.20 0.36 0.59 0.75 0.81 0.87 0.93 0.89 0.80 0.74 0.71 0.66 0.64 0.67 0.70 0.71 0.67 0.57 0.45 0.40 0.38 0.37 0.39 0.41 0.40 0.36 0.31 0.33 0.38 0.37 0.35 0.35 0.34 0.33"}, "peaks_in_eV_(and_Mb)": {"r²SCAN, whole hole": "534.6 (0.93), 538.8 (0.71), 543.1 (0.41), 545.6 (0.38)", "r²SCAN, half a hole": "534.8 (0.99), 538.8 (0.94), 542.8 (0.50), 545.2 (0.43)", "LAK, whole hole": "534.5 (0.93), 538.8 (0.70), 543.2 (0.41), 545.7 (0.37)"}, "edge_eV": {"r²SCAN, whole hole": 531.69, "r²SCAN, half a hole": 531.5, "LAK, whole hole": 531.68}, "mean_energy_eV": {"r²SCAN, whole hole": 538.41, "r²SCAN, half a hole": 538.55, "LAK, whole hole": 538.4}}, {"O": "atom 94", "neighbours_(and_how_many_O_each_metal_has)": "In at 2.11 Å (5 O), In at 2.17 Å (6 O), In at 2.26 Å (5 O), Zn at 2.27 Å (5 O)", "initial-state_shift_in_r²SCAN_eV": -0.12, "cross-section_in_Mb_at_every_0.5_eV_from_528_eV": {"r²SCAN, whole hole": "0.00 0.00 0.00 0.01 0.03 0.08 0.19 0.41 0.70 0.95 0.93 0.76 0.67 0.63 0.58 0.53 0.50 0.56 0.68 0.79 0.82 0.83 0.82 0.71 0.61 0.54 0.48 0.42 0.37 0.30 0.26 0.27 0.28 0.26 0.24 0.25 0.26 0.28 0.32 0.34 0.34"}, "peaks_in_eV_(and_Mb)": {"r²SCAN, whole hole": "532.7 (0.98), 538.7 (0.84)", "r²SCAN, half a hole": "532.7 (0.98), 538.6 (1.08)", "LAK, whole hole": "532.6 (0.95), 538.6 (0.80)"}, "edge_eV": {"r²SCAN, whole hole": 531.16, "r²SCAN, half a hole": 530.9, "LAK, whole hole": 531.12}, "mean_energy_eV": {"r²SCAN, whole hole": 537.97, "r²SCAN, half a hole": 538.05, "LAK, whole hole": 537.97}}], "mean_spectrum_of_those_atoms": {"cross-section_in_Mb_at_every_0.5_eV_from_528_eV": {"r²SCAN, whole hole": "0.00 0.00 0.00 0.00 0.02 0.06 0.14 0.28 0.50 0.73 0.85 0.87 0.84 0.79 0.74 0.73 0.72 0.71 0.70 0.68 0.67 0.65 0.63 0.59 0.53 0.48 0.46 0.43 0.40 0.37 0.34 0.34 0.33 0.32 0.31 0.32 0.32 0.33 0.35 0.36 0.37", "r²SCAN, half a hole": "0.00 0.00 0.00 0.02 0.05 0.11 0.20 0.34 0.54 0.73 0.86 0.91 0.90 0.84 0.83 0.85 0.86 0.86 0.85 0.84 0.83 0.83 0.81 0.75 0.67 0.62 0.58 0.55 0.50 0.45 0.43 0.42 0.39 0.37 0.37 0.36 0.36 0.38 0.39 0.40 0.40", "LAK, whole hole": "0.00 0.00 0.00 0.01 0.02 0.07 0.15 0.29 0.50 0.71 0.82 0.85 0.83 0.79 0.74 0.72 0.69 0.68 0.67 0.65 0.64 0.63 0.60 0.57 0.51 0.46 0.44 0.42 0.39 0.36 0.34 0.34 0.33 0.31 0.30 0.31 0.32 0.32 0.34 0.36 0.36"}, "peaks_in_eV_(and_Mb)": {"r²SCAN, whole hole": "533.4 (0.87)", "r²SCAN, half a hole": "533.7 (0.91), 536.3 (0.87)", "LAK, whole hole": "533.5 (0.85)"}, "edge_eV": {"r²SCAN, whole hole": 531.41, "r²SCAN, half a hole": 531.2, "LAK, whole hole": 531.37}, "mean_energy_eV": {"r²SCAN, whole hole": 538.22, "r²SCAN, half a hole": 538.33, "LAK, whole hole": 538.22}}, "run_times": ["r²SCAN ground state, with core levels and field gradients, in VASP (168 atoms): 785 s on 16 vCPUs (AMD EPYC).", "r²SCAN single point with a core hole, and its absorption at that density, in VASP, 8 runs (168 atoms): 1,812 to 2,394 s each on 16 vCPUs (AMD EPYC, Intel Xeon).", "r²SCAN single point with half a core hole, and its absorption at that density, in VASP, 8 runs (168 atoms): 1,625 to 3,339 s each on 16 vCPUs (AMD EPYC, Intel Xeon).", "LAK single point with a core hole, and its absorption at that density, in VASP, 8 runs (168 atoms): 1,455 to 2,926 s each on 16 vCPUs (AMD EPYC, Intel Xeon).", "LAK ground state, with core levels and field gradients, in VASP (168 atoms): 674 s on 16 vCPUs (AMD EPYC)."]}